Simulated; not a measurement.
{"formula": "Mn4(PO4)3", "space_group": "P-1", "property": "electric field gradients and quadrupole couplings", "method": {"name": "r²SCAN+U (U = 1.7 eV on Mn)", "program": "dft", "known_error": "In our tests on 74 crystals, none a known magnet or with a U, 83 quadrupole couplings lay typically 10% from the measured ones, but small ones can be far off, and in four salts with nearly degenerate d orbitals Fe's Mössbauer splittings were mostly 1.6 to 3 times too large."}, "notes": ["The gradients are for atoms at rest. Vzz is the tensor's principal value of largest size. A coupling is the size of eQVzz/h, for the isotope's tabulated quadrupole moment Q (Stone, IAEA, INDC(NDS)-0833, 2021). A site's number counts its element's sites in the structure's order.", "The gradients are those of the magnetic state, whose order, uneven filling of the orbitals or slight distortion can give a site a gradient or an asymmetry that the structure's symmetry forbids. Where it makes a site's atoms differ, the largest is given. An NQR line leaves out the hyperfine field of that order, which would split it.", "The remaining notes are on the crystal's structure and ground state.", "In our tests on oxides, the gap in r²SCAN with a U missed measured ones by 0.5 eV on average, and was about as often too wide as too narrow.", "r²SCAN+U can choose the wrong magnetic order, or give one to a crystal that really has none."], "caution": "Some of these results are doubtful; see the notes after them.", "values": {"sites": {"Mn1": {"Vzz_1e21_V_per_m2": 5.16, "asymmetry": 0.32, "Vzz_axis": "at 76° to its shortest bond (to O)", "isotope": "55Mn", "quadrupole_coupling_size_MHz": 41.1, "highest_NQR_line_MHz": 12.1}, "Mn2": {"Vzz_1e21_V_per_m2": 4.7, "asymmetry": 0.34, "Vzz_axis": "at 90° to its shortest bond (to O)", "isotope": "55Mn", "quadrupole_coupling_size_MHz": 37.5, "highest_NQR_line_MHz": 11.0}, "Mn3": {"Vzz_1e21_V_per_m2": 6.97, "asymmetry": 0.2, "Vzz_axis": "at 81° to its shortest bond (to O)", "isotope": "55Mn", "quadrupole_coupling_size_MHz": 55.6, "highest_NQR_line_MHz": 16.6}, "Mn4": {"Vzz_1e21_V_per_m2": 5.34, "asymmetry": 0.28, "Vzz_axis": "towards a neighbouring O", "isotope": "55Mn", "quadrupole_coupling_size_MHz": 42.6, "highest_NQR_line_MHz": 12.6}, "P1": {"Vzz_1e21_V_per_m2": -3.23, "asymmetry": 0.82}, "P2": {"Vzz_1e21_V_per_m2": -1.97, "asymmetry": 0.43}, "P3": {"Vzz_1e21_V_per_m2": -2.1, "asymmetry": 0.57}, "O1": {"Vzz_1e21_V_per_m2": 8.94, "asymmetry": 0.98, "isotope": "17O", "quadrupole_coupling_size_MHz": 5.54, "highest_NQR_line_MHz": 1.47}, "O2": {"Vzz_1e21_V_per_m2": 9.89, "asymmetry": 0.05, "isotope": "17O", "quadrupole_coupling_size_MHz": 6.12, "highest_NQR_line_MHz": 1.84}, "O3": {"Vzz_1e21_V_per_m2": 9.56, "asymmetry": 0.31, "isotope": "17O", "quadrupole_coupling_size_MHz": 5.92, "highest_NQR_line_MHz": 1.74}, "O4": {"Vzz_1e21_V_per_m2": 9.37, "asymmetry": 0.25, "isotope": "17O", "quadrupole_coupling_size_MHz": 5.8, "highest_NQR_line_MHz": 1.72}, "O5": {"Vzz_1e21_V_per_m2": 9.31, "asymmetry": 0.58, "isotope": "17O", "quadrupole_coupling_size_MHz": 5.76, "highest_NQR_line_MHz": 1.64}, "O6": {"Vzz_1e21_V_per_m2": 10.0, "asymmetry": 0.71, "isotope": "17O", "quadrupole_coupling_size_MHz": 6.2, "highest_NQR_line_MHz": 1.72}, "O7": {"Vzz_1e21_V_per_m2": 9.04, "asymmetry": 0.75, "isotope": "17O", "quadrupole_coupling_size_MHz": 5.6, "highest_NQR_line_MHz": 1.54}, "O8": {"Vzz_1e21_V_per_m2": 9.45, "asymmetry": 0.59, "isotope": "17O", "quadrupole_coupling_size_MHz": 5.85, "highest_NQR_line_MHz": 1.66}, "O9": {"Vzz_1e21_V_per_m2": 8.81, "asymmetry": 0.74, "isotope": "17O", "quadrupole_coupling_size_MHz": 5.45, "highest_NQR_line_MHz": 1.51}, "O10": {"Vzz_1e21_V_per_m2": 9.02, "asymmetry": 0.36, "isotope": "17O", "quadrupole_coupling_size_MHz": 5.58, "highest_NQR_line_MHz": 1.64}, "O11": {"Vzz_1e21_V_per_m2": 9.66, "asymmetry": 0.38, "isotope": "17O", "quadrupole_coupling_size_MHz": 5.98, "highest_NQR_line_MHz": 1.75}, "O12": {"Vzz_1e21_V_per_m2": 11.5, "asymmetry": 0.37, "isotope": "17O", "quadrupole_coupling_size_MHz": 7.15, "highest_NQR_line_MHz": 2.09}}}, "structure": {"cell": {"a": 7.646, "b": 8.147, "c": 9.602, "alpha": 109.64, "beta": 113.73, "gamma": 93.24}, "sites": [["Mn", "2i", 0.0301, 0.2991, 0.4531], ["Mn", "2i", 0.2682, 0.4145, 0.9186], ["Mn", "2i", 0.287, 0.0399, 0.9281], ["Mn", "2i", 0.3082, 0.1149, 0.2952], ["P", "2i", 0.0193, 0.757, 0.9418], ["P", "2i", 0.2932, 0.0366, 0.6021], ["P", "2i", 0.4061, 0.642, 0.752], ["O", "2i", 0.0744, 0.214, 0.2275], ["O", "2i", 0.0911, 0.5878, 0.9104], ["O", "2i", 0.1306, 0.241, -0.01], ["O", "2i", 0.1509, 0.8574, 0.5137], ["O", "2i", 0.1892, 0.5559, 0.6257], ["O", "2i", 0.1877, 0.9259, 0.0595], ["O", "2i", 0.2506, 0.1439, 0.4885], ["O", "2i", 0.2734, 0.1514, 0.7584], ["O", "2i", 0.4228, 0.8321, 0.8728], ["O", "2i", 0.4742, 0.5273, 0.8548], ["O", "2i", 0.4675, 0.3371, 0.3323], ["O", "2i", 0.4936, 0.9822, 0.3491]], "relaxed_in": "r²SCAN+U (U = 1.7 eV on Mn)", "starting_structure": "a calculated one from the Materials Project"}, "ground_state": {"method": "r²SCAN+U", "program": "dft", "energy_above_hull_meV_per_atom": 36, "magnetic_order": "antiferromagnetic"}, "notes_on_the_results": {"notes": ["By Löwdin's projections, Mn1's d orbitals hold 5.20 electrons, and dxy + dx²−y² − (dxz + dyz)/2 − dz² is +0.03, with z along the axis of Vzz; Mn3's d orbitals hold 5.22 electrons, and dxy + dx²−y² − (dxz + dyz)/2 − dz² is +0.04, with z along the axis of Vzz; Mn4's d orbitals hold 4.98 electrons, and dxy + dx²−y² − (dxz + dyz)/2 − dz² is +0.42, with z along the axis of Vzz. These counts move charge from anions to cations, so they compare only between sites with like neighbours, and to about 0.03 electron. A positive imbalance makes Vzz more positive, but uneven p orbitals, which aren't counted, often outweigh it.", "Where the asymmetry is near 1, Vzz's sign and axis say little.", "The remaining notes are on the crystal's structure and ground state.", "Another structure of this formula, one from the Materials Project in space group Cc, lies 23 meV per atom below the crystal.", "The electrons with a U may settle in several states, and this is the lowest that a search found in this cell."]}, "run_times": {"this_property": ["r²SCAN+U single point with electric field gradients (76 atoms, 48 k-points, spin-polarised): 5.7 min on 16 vCPUs (AMD EPYC).", "r²SCAN+U single point (76 atoms, 48 k-points, spin-polarised): 15 min on 16 vCPUs (Intel Xeon).", "Together these used 5.5 vCPU-hours."]}}